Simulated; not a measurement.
{"formula": "Fe2NiPt4Cu", "space_group": "P4mm", "property": "magnetocrystalline anisotropy and orbital moments", "method": {"name": "r²SCAN with spin–orbit coupling, in the projected form, by second variation, summed by tetrahedra", "program": "dft", "known_error": "On 20 ferromagnetic metals in our tests, given their measured structures and orders, it had the measured easy direction for 16 and the anisotropy constant within a factor of two for 10, but another order can reverse its sign. r²SCAN has no unique form for spins that can tilt. On 60 random magnets with small cells, in the DFT code but with smearing, older PAW data and coarser k-meshes, the spin–orbit part in its multicollinear form, which we trust less, differed from the projected form's by a median of 21%, and had the other sign for 6. In the projected form, second variation came within 10% of self-consistent runs for 56 of the 58 of those that had both."}, "notes": ["The anisotropy field is 2K/M, the magnetic hardness is √(K/μ₀M²), and the bound on the energy product is for a coercivity as large as that field.", "With so heavy an element, second variation can be a third off a self-consistent result.", "The anisotropy is for 0 K, and includes the dipolar energy. We haven't tested the orbital moments against measurements.", "An element's sites are numbered as they come in the structure.", "The remaining notes are on the crystal's structure and ground state.", "r²SCAN puts the magnetic metals Cr, Fe and Co too low in energy beside many of their compounds, so one that has been made can seem unstable, most of all where that element is among its competing phases.", "r²SCAN can give a metal moments that are too large, or that the real one lacks, and can choose the wrong order."], "values": {"anisotropy_constant_MJ_per_m3": 2.61, "anisotropy_energy_meV_per_magnetic_atom": 0.59, "easy_axis": "c", "direction_is_clear_of_the_k_point_error": true, "anisotropy_field_T": 7.0, "magnetic_hardness_parameter": 1.93, "bound_on_the_energy_product_kJ_per_m3": 175, "spin_magnetisation_T": 0.94, "orbital_moments_μB": {"spins along c": {"Fe1": 0.064, "Fe2": 0.07, "Ni": 0.061, "Pt1": 0.076, "Pt2": 0.08, "Pt3": 0.067, "Pt4": 0.049, "Cu": -0.001}, "spins along [110]": {"Fe1": 0.06, "Fe2": 0.067, "Ni": 0.043, "Pt1": 0.082, "Pt2": 0.096, "Pt3": 0.094, "Pt4": 0.07, "Cu": -0.011}}}, "structure": {"cell": {"a": 2.732, "c": 14.584}, "sites": [["Fe", "1a", 0, 0, 0], ["Fe", "1a", 0, 0, 0.2555], ["Ni", "1a", 0, 0, 0.5064], ["Pt", "1b", 0.5, 0.5, 0.1281], ["Pt", "1b", 0.5, 0.5, 0.3826], ["Pt", "1b", 0.5, 0.5, 0.6256], ["Pt", "1b", 0.5, 0.5, 0.8756], ["Cu", "1a", 0, 0, 0.7496]], "relaxed_in": "r²SCAN", "starting_structure": "a calculated one from the Materials Project"}, "ground_state": {"method": "r²SCAN", "program": "dft", "energy_above_hull_meV_per_atom": 64, "magnetic_order": "ferromagnetic"}, "notes_on_the_results": {"notes": ["Spin–orbit coupling is added to the collinear state by second variation. In r²SCAN the spin moments within atomic spheres are Fe1 3.31, Fe2 3.30, Ni 1.05, Pt1 0.41, Pt2 0.40, Pt3 0.28, Pt4 0.28, Cu 0.05 μB. The magnetic atoms are taken to be those of Fe1, Fe2 and Ni.", "The easy axis is c. Spins at right angles to it, along [110], cost 0.59 meV per magnetic atom more, so K = 2.61 MJ/m³, to within about 0.19 from the k-points and how they are summed.", "In meV per magnetic atom, the energy along [110] less that along c is made of +0.74 from spin–orbit coupling in second variation with smearing, −0.09 from removing the smearing and −0.06 from the dipolar fields between the atoms (without a sample's shape). Half the change in each element's spin–orbit energy is Fe −0.31, Ni +0.03, Pt +0.99, Cu +0.04. That splits what two elements cause together equally between them, and would add up to the first part if second order were exact.", "Orbital moments are means over a site's atoms, projected on orthogonalised (Löwdin) atomic orbitals, in second variation, and positive where parallel to the atom's spin.", "The dipolar part is summed over the spin density of the run without spin–orbit coupling. It leaves out each atom's field on itself, taking an atom to be all the points that lie nearest to it.", "In its projected form, r²SCAN sees the spin density only along the direction that is being tested, so a tilt of the spins away from that direction has no exchange field.", "The finest k-mesh has 10,800 points. The directions' energies are summed on it by tetrahedra, which have no smearing but converge more slowly with the k-mesh. The density, the spin and orbital moments and the elements' shares have a Gaussian smearing of 0.1 eV. The PAW data and the cutoff, of 627 eV, are the defaults of the DFT code."]}, "run_times": {"this_property": ["r²SCAN single point (8 atoms, 400 k-points, spin-polarised): 42 s on 4 vCPUs (Intel Xeon).", "NumPy and SciPy, dipolar sum over the spin density: 4 s on 4 vCPUs (Intel Xeon).", "r²SCAN single point with force-theorem magnetic anisotropy, continued from the converged state, 2 runs (8 atoms, 400 k-points, spin-polarised): 6.8 min (3,200-point k-mesh for the non-self-consistent bands) and 17 min (10,800-point k-mesh for the non-self-consistent bands) on 4 vCPUs (Intel Xeon).", "Together these used 98 vCPU-minutes."]}}